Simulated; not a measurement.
{"formula": "CrFe5Rh6", "space_group": "Immm", "property": "orbital make-up of the electronic states", "method": {"name": "r²SCAN, with Löwdin's projections of the states", "program": "our DFT code", "known_error": "In our tests on 61 crystals, our DFT code and VASP agreed within 0.05 eV on a centre and 1 point on a share nine times in ten, but another choice of orbitals often changes a share by 10 to 60% of itself, and typically moves a centre by 0.1 eV, or by 0.3 for an early metal's d and 0.7 for a metal's p."}, "notes": ["Our DFT code projects the states on free atoms' orbitals, made orthogonal by Löwdin's method, and our own script averages over energy, so counts and shares are approximate.", "A shell's centre is the mean energy of the middle 80% of its filled states, over all its element's atoms, and its marks are the means around their 10% and 90% points. Its count includes its share of the bonds, so a formally empty shell has one too.", "Energies are from the Fermi level, and states are counted down to −12 eV, or −17 for Cr 3d. A shell may have gaps between its marks, so its centre is a mean and needn't be a level. Weight in a distant band can pull a mark far out, and the centre too.", "Densities of states are of both spins, and are converged to about 5%, except beside narrow peaks and in dips. Those at the Fermi level are averaged over about 0.1 eV, so beside a steep edge they take in its tail.", "The rest of the states lies in shells that aren't named, such as most elements' outer s, or in no orbital, as between the atoms. Most metals' empty p shells aren't projected on, so their neighbours' counts and shares take in part of that weight.", "The remaining notes are on the crystal's structure and ground state.", "r²SCAN puts the magnetic metals Cr, Fe and Co too low in energy beside many of their compounds, so one that has been made can seem unstable, most of all where that element is among its competing phases.", "r²SCAN can give a metal moments that are too large, or that the real one lacks, and can choose the wrong order."], "caution": "The crystal's structure or ground state is in some doubt; see the notes after the results.", "structure": {"cell": {"a": 4.213, "b": 6.089, "c": 12.635}, "sites": [["Cr", "2a", 0, 0, 0], ["Fe", "2d", 0.5, 0, 0.5], ["Fe", "4i", 0, 0, 0.33], ["Fe", "4j", 0.5, 0, 0.1589], ["Rh", "4h", 0, 0.2341, 0.5], ["Rh", "8l", 0, 0.2574, 0.17]], "relaxed_in": "r²SCAN", "starting_structure": "a calculated one from the Alexandria database"}, "values": {"filled_shells": {"Cr 3d": {"electrons_per_atom": 4.9, "centre_eV": -2.19, "lower_mark_eV": -4.7, "upper_mark_eV": -0.3}, "Fe 3d": {"electrons_per_atom": 6.4, "centre_eV": -3.96, "lower_mark_eV": -5.7, "upper_mark_eV": -1.5}, "Rh 4d": {"electrons_per_atom": 8.4, "centre_eV": -3.19, "lower_mark_eV": -5.4, "upper_mark_eV": -1.3}}, "states_at_the_fermi_level_per_eV_per_atom": 0.49, "mean_states_per_eV_per_atom_in_ranges_from_the_fermi_level": {"−1.5 to 0 eV": 0.71, "−0.3 to 0 eV": 0.5, "0 to 0.3 eV": 0.72, "0 to 1.5 eV": 1.15}, "shares_at_the_fermi_level_percent": {"Fe 3d": 46, "Rh 4d": 26, "Cr 3d": 15, "the rest": 13}, "states_at_the_fermi_level_per_eV_per_atom_of_its_element": {"Cr 3d": 0.87, "Fe 3d": 0.54, "Rh 4d": 0.26}}, "ground_state": {"method": "r²SCAN", "program": "our DFT code", "energy_above_hull_meV_per_atom": 15, "magnetic_order": "ferrimagnetic"}, "notes_on_the_results": {"notes": ["Within 1.5 eV of the Fermi level the density of states, per eV and atom and averaged over about 0.1 eV, is highest (1.41) at the upper end of that range. Within 1.5 eV of the Fermi level it is lowest (0.48) at −0.05 eV.", "The remaining notes are on the crystal's structure and ground state.", "The crystal's relaxation moved far from the starting structure.", "Against the structure on which the magnetic orders were first compared, the lowest one's relaxation strains the crystal by up to 1.5% and shifts atoms by up to 0.08 Å.", "The ground state leaves out spin–orbit coupling, which is strong on Rh, and can change or remove the moments, and with them the order and any gap."]}, "run_times": {"this_property": ["Our DFT code, r²SCAN single point with density of states (12 atoms, 9×9×9 k-mesh, 17×17×17 k-mesh for the density of states, spin-polarised): 3.1 min on 16 vCPUs (AMD EPYC)."]}}